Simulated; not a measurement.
{"series": "cyclo[CCH2CH2CHCHCH2CH2CH]* → cyclo[CCH2CHCHCHCH2CH2CH]* + H*, on the clean faces of conductors", "what_changes": "the face", "about": "These values are gathered from the members' own records, and the series may have further members that aren't given here. A pair of members is compared in the methods that have both. The methods disagree on it if two put it in opposite orders, each by more than any stated margin, and it's otherwise too close to tell if one is within that margin. Signs are counted likewise. A percentage is null where the mean size is within the margin. Agreement between methods doesn't show that they're right.", "quantities": [{"quantity": "the reaction's energy, in eV", "methods_and_checks": ["Plane-wave PAW DFT. rev-vdW-DF2 made the structures and vibrations, from starts that learned potentials proposed, and r²SCAN+rVV10, optB88-vdW and RPBE are single points on those structures. optB88-vdW is close kin to rev-vdW-DF2, so their agreement shows little, and RPBE has no dispersion, so it binds large fragments too weakly. A star marks what is adsorbed. Each fragment is alone in its cell on a clean face, where a film that grows is crowded and rough. Energies are electronic, with no zero-point energy unless they say so. Against 9 binding energies of H, O and small molecules on Ru, Rh and Ir, derived from measurements, the mean absolute error was 0.33 eV (29% of the mean size) in rev-vdW-DF2, 0.49 (43%) in r²SCAN+rVV10, 0.33 (29%) in optB88-vdW and 0.29 (25%) in RPBE. In rev-vdW-DF2, all of them were too strong. RPBE's error is mostly that of NH₃ and two alkanes, which it binds too weakly or not at all. In rev-vdW-DF2, 7 differences between them of over 0.2 eV (0.61 on average) were 25% off, and 100% had the right sign. So rev-vdW-DF2 missed our pass mark (0.2 eV and 25%, with differences under 50% off and 85% right in sign). Trends between faces are barely tested. No measured case had a halogen, a precursor or a large ligand, or was on Mo or a compound."], "members": [{"member": "IrSi(011)", "rev-vdW-DF2": 0.04, "r²SCAN+rVV10": 0.1, "optB88-vdW": -0.07, "RPBE": -0.14}, {"member": "θ-CuAl₂(101)", "rev-vdW-DF2": 0.05, "r²SCAN+rVV10": -0.17, "optB88-vdW": 0.09, "RPBE": 0.51}], "agreement": {"margin": 0.05, "all methods but RPBE": {"on_each_member's_sign": {"agree": 0, "disagree": 2}, "on_each_pair's_order": {"agree": 0, "disagree": 1}}, "all methods": {"on_each_member's_sign": {"agree": 0, "disagree": 2}, "on_each_pair's_order": {"agree": 0, "disagree": 1}}, "r²SCAN+rVV10 against rev-vdW-DF2": {"on_each_member's_sign": {"agree": 0, "disagree": 0, "too_close_to_tell": 2}, "on_each_pair's_order": {"agree": 0, "disagree": 0, "too_close_to_tell": 1}, "mean_difference": -0.08, "mean_absolute_difference_as_percent_of_the_mean_size": null, "mean_absolute_difference_in_changes_between_members_as_percent_of_their_mean_size": null}, "optB88-vdW against rev-vdW-DF2": {"on_each_member's_sign": {"agree": 0, "disagree": 0, "too_close_to_tell": 2}, "on_each_pair's_order": {"agree": 0, "disagree": 0, "too_close_to_tell": 1}, "mean_difference": -0.035, "mean_absolute_difference_as_percent_of_the_mean_size": null, "mean_absolute_difference_in_changes_between_members_as_percent_of_their_mean_size": null}, "RPBE against rev-vdW-DF2": {"on_each_member's_sign": {"agree": 0, "disagree": 0, "too_close_to_tell": 2}, "on_each_pair's_order": {"agree": 0, "disagree": 0, "too_close_to_tell": 1}, "mean_difference": 0.14, "mean_absolute_difference_as_percent_of_the_mean_size": null, "mean_absolute_difference_in_changes_between_members_as_percent_of_their_mean_size": null}}}, {"quantity": "the barrier, as the rise from the reactants to the highest of them, the top and the products, in eV", "methods_and_checks": ["Plane-wave PAW DFT. rev-vdW-DF2 made the structures and vibrations, from starts that learned potentials proposed, and r²SCAN+rVV10, optB88-vdW and RPBE are single points on those structures. optB88-vdW is close kin to rev-vdW-DF2, so their agreement shows little, and RPBE has no dispersion, so it binds large fragments too weakly. A star marks what is adsorbed. Each fragment is alone in its cell on a clean face, where a film that grows is crowded and rough. Energies are electronic, with no zero-point energy unless they say so. Against 15 barriers of small molecules on Ru, Rh, Ir and NiAl, derived from measurements (three are those of functionals that match molecular beams, one of them RPBE), the mean absolute error was 0.41 eV (46% of the mean size) in rev-vdW-DF2, 0.50 (55%) in r²SCAN+rVV10, 0.35 (39%) in optB88-vdW and 0.16 (18%) in RPBE. On average rev-vdW-DF2 put the 7 from the gas 0.56 eV (77%) too low, the 5 splittings on the surface 0.29 eV (31%) too low and the 3 recombinations 0.28 eV (22%) too high. In rev-vdW-DF2, 29 differences between them of over 0.2 eV (0.87 on average) were 58% off, and 86% had the right sign. So rev-vdW-DF2 missed our pass mark (0.2 eV and 25%, with differences under 50% off and 85% right in sign). RPBE met it. Trends between faces are barely tested. No measured case had a halogen, a precursor or a large ligand, or was on Mo or a silicide."], "members": [{"member": "IrSi(011)", "rev-vdW-DF2": 0.33, "r²SCAN+rVV10": 0.51, "optB88-vdW": 0.14, "RPBE": 0.04}, {"member": "θ-CuAl₂(101)", "rev-vdW-DF2": 0.91, "r²SCAN+rVV10": 0.86, "optB88-vdW": 0.97, "RPBE": 1.37}], "agreement": {"margin": 0.05, "all methods but RPBE": {"on_each_member's_sign": {"agree": 2, "disagree": 0}, "on_each_pair's_order": {"agree": 1, "disagree": 0}}, "all methods": {"on_each_member's_sign": {"agree": 1, "disagree": 0, "too_close_to_tell": 1}, "on_each_pair's_order": {"agree": 1, "disagree": 0}}, "r²SCAN+rVV10 against rev-vdW-DF2": {"on_each_member's_sign": {"agree": 2, "disagree": 0}, "on_each_pair's_order": {"agree": 1, "disagree": 0}, "mean_difference": 0.065, "mean_absolute_difference_as_percent_of_the_mean_size": 18.5, "mean_absolute_difference_in_changes_between_members_as_percent_of_their_mean_size": 39.7}, "optB88-vdW against rev-vdW-DF2": {"on_each_member's_sign": {"agree": 2, "disagree": 0}, "on_each_pair's_order": {"agree": 1, "disagree": 0}, "mean_difference": -0.065, "mean_absolute_difference_as_percent_of_the_mean_size": 20.2, "mean_absolute_difference_in_changes_between_members_as_percent_of_their_mean_size": 43.1}, "RPBE against rev-vdW-DF2": {"on_each_member's_sign": {"agree": 1, "disagree": 0, "too_close_to_tell": 1}, "on_each_pair's_order": {"agree": 1, "disagree": 0}, "mean_difference": 0.085, "mean_absolute_difference_as_percent_of_the_mean_size": 60.5, "mean_absolute_difference_in_changes_between_members_as_percent_of_their_mean_size": 129.3}}}]}